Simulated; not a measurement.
{"pair": "Hf–Pb", "atomic_numbers": [72, 82], "series": ["Short-range repulsion between Hf and another atom", "Short-range repulsion between Pb and another atom"], "about": "The energy of two neutral atoms as they're pushed together, over that of the separate atoms in the same method. It sets how an ion scatters and slows in plasma etching, sputtering and implantation. Each value is that of the lowest electronic state found with the nuclei at rest. A real collision can be too fast to stay in that state, and can eject electrons, and in a solid the neighbours change the last few eV.", "method": "All-electron calculations in PySCF, spin-unrestricted, with scalar relativity (spin-free X2C), Gaussian nuclei, density fitting and no spin–orbit coupling. The basis is Dyall's uncontracted all-electron triple-zeta one, to which we added even-tempered diffuse functions, and d and f functions in its gaps. It has no counterpoise correction. Of the functionals, r²SCAN is the main one, and only ωB97M-V has a term for dispersion.", "search": "At each distance r²SCAN searched the spins and the numbers of filled σ, π, δ and φ orbitals, in the like double-zeta basis, with real orbitals and the symmetry C2v. It moved one electron at a time, tried the neighbouring distances' configurations and orbitals, and tried opposite spins on the two atoms. The other methods ranked up to twelve of its configurations within 2 eV of its lowest, in that basis. Its own lowest few and each of theirs were then run in the triple-zeta basis, where each method gives its lowest. They all start from r²SCAN's orbitals, so they can miss a state that it puts higher or lacks, as where Hartree–Fock would part the two spins further, or slide into another of the same symmetry. No solution's stability was tested, so one may be a saddle point, and too high. For each free atom, up to eight within 2 eV were run in every method. A d-block atom was also run from every high-spin filling of its s and d orbitals, and of their hybrids. Under about 100 eV, Hartree–Fock then made a like search of its own for the pair, and gives the lower of its two results. MP2 and CCSD(T) weren't run on that search's states.", "correlated_methods": "CCSD(T) is unrestricted MP2 in the triple-zeta basis, plus the difference between CCSD(T) and MP2 in the double-zeta one, without its highest empty orbitals. For the pair it's the lowest over the configurations that are lowest in r²SCAN, ωB97M-V or MP2. A run with an amplitude over 0.6 has broken down, and isn't counted, for the pair or for an atom. CCSD(T) also needs the same Hartree–Fock determinant in both bases. So under 100 eV it isn't given where a jump in the difference between their MP2 correlation energies suggests otherwise, as at about 0.2% of points. MP2 and CCSD(T) correlate the outer 38 of the 154 electrons, and are given only at distances where a gap still lies between those and the rest. In MP2 tests of four heavy pairs that freeze shallow shells, that raised the repulsion by up to 4% at 20 to 110 eV, and by up to 16% at a few eV.", "formulas": "ZBL, Kr–C and Molière aren't calculations of this pair. They're the general screened Coulomb formulas that simulators of sputtering and implantation use, with the last two on Firsov's screening length, as in SDTrimSP's manual (Mutzke et al., report IPP 2019-02).", "numerical_checks": "A sample of 89 pairs was searched again, about twice as widely. Atoms with open d shells are the hardest to search, and there is one such atom in 39 of those pairs, and two in 14. Of the sample's 1845 distances, the second search was over 0.05 eV lower at 5 (at worst by 0.08 eV, for Mg–La at 2.2 Å, or 4% of its energy of 2.11 eV), and the first at 4 (at worst by 0.12 eV, for Br–Zr at 2 Å, or 7.1% of its energy of -1.67 eV). At 24 test geometries of 12 pairs, a much finer grid, exact integrals on the same density, and dropping fewer nearly dependent functions each moved r²SCAN's repulsion by at most 0.004 eV, and at most 0.7%.", "lab_check": "This sort of pair hasn't been checked against measurements, which we have only for pairs of noble gases. Pairs of noble gases missed our check against 26 curves of 14 pairs, which were fitted to the scattering of fast beams between 1954 and 1974, and mostly come from one review (Leonas, Sov. Phys. Usp. 15, 266 (1973)). At the middles of those curves, from 0.4 to 78 eV, r²SCAN's closest approach is off by a mean 5.4% (the mark was 5%, the signed mean is +3.7% and the worst 13%), CCSD(T)'s by 5.4% and the ZBL formula's by 9.7%. In its changes between pairs, of a mean 0.61 Å, r²SCAN is off by 21% (the mark was a third), with the right sign in 219 of the 222 over 0.1 Å.", "doubts": ["All the methods lack spin–orbit coupling, which is strong in Hf and Pb. In rough tests of six pairs with W, Pt, Pb or Bi (smeared r²SCAN without spin, in the double-zeta basis), it raised the repulsion by 8 to 48% at 2 to 5 eV, and moved it by up to 5% near 35 eV, and by at most 0.6% over 200 eV. So the last few eV are probably too low, and the free atom's spin needn't be the real one's."], "free_atoms_in_r²SCAN": {"Hf": {"spin": 2, "highest_filled_level_eV": -3.78}, "Pb": {"spin": 2, "highest_filled_level_eV": -4.2}}, "energies_eV": [{"distance_Å": 0.45, "r²SCAN": 7793.9, "LDA": 7774.5, "PBE0": 7787.8, "ωB97M-V": 7792.6, "Hartree–Fock": 7797.8, "ZBL": 9042.2, "Kr–C": 7388.7, "Molière": 9495.3}, {"distance_Å": 0.5, "r²SCAN": 5450.2, "LDA": 5434.4, "PBE0": 5445.4, "ωB97M-V": 5449.4, "Hartree–Fock": 5452.0, "ZBL": 6472.2, "Kr–C": 5201.0, "Molière": 6869.7}, {"distance_Å": 0.6, "r²SCAN": 2792.2, "LDA": 2781.7, "PBE0": 2789.3, "ωB97M-V": 2792.2, "Hartree–Fock": 2792.7, "ZBL": 3496.2, "Kr–C": 2719.0, "Molière": 3709.0}, {"distance_Å": 0.7, "r²SCAN": 1547.3, "LDA": 1539.5, "PBE0": 1545.6, "ωB97M-V": 1547.9, "Hartree–Fock": 1549.5, "ZBL": 1991.7, "Kr–C": 1498.1, "Molière": 2062.4}, {"distance_Å": 0.8, "r²SCAN": 897.3, "LDA": 891.1, "PBE0": 896.4, "ωB97M-V": 898.2, "Hartree–Fock": 901.0, "ZBL": 1181.1, "Kr–C": 856.1, "Molière": 1171.0}, {"distance_Å": 0.9, "r²SCAN": 539.8, "LDA": 534.8, "PBE0": 539.4, "ωB97M-V": 540.8, "Hartree–Fock": 544.1, "ZBL": 723.5, "Kr–C": 502.0, "Molière": 675.6}, {"distance_Å": 1.0, "r²SCAN": 336.3, "LDA": 332.2, "PBE0": 336.2, "ωB97M-V": 337.3, "Hartree–Fock": 340.9, "MP2": 334.7, "CCSD(T)": 337.1, "ZBL": 455.7, "Kr–C": 299.8, "Molière": 394.6}, {"distance_Å": 1.1, "r²SCAN": 215.9, "LDA": 212.3, "PBE0": 215.9, "ωB97M-V": 216.8, "Hartree–Fock": 220.5, "MP2": 214.6, "CCSD(T)": 216.7, "ZBL": 294.2, "Kr–C": 181.6, "Molière": 232.8}, {"distance_Å": 1.2, "r²SCAN": 141.6, "LDA": 138.5, "PBE0": 141.8, "ωB97M-V": 142.5, "Hartree–Fock": 145.9, "MP2": 140.8, "CCSD(T)": 142.6, "ZBL": 194.1, "Kr–C": 111.1, "Molière": 138.5}, {"distance_Å": 1.3, "r²SCAN": 94.11, "LDA": 91.33, "PBE0": 94.34, "ωB97M-V": 95.06, "Hartree–Fock": 98.25, "MP2": 93.47, "CCSD(T)": 95.04, "ZBL": 130.7, "Kr–C": 68.59, "Molière": 82.98}, {"distance_Å": 1.4, "r²SCAN": 62.65, "LDA": 60.21, "PBE0": 62.94, "ωB97M-V": 63.58, "Hartree–Fock": 66.94, "MP2": 62.13, "CCSD(T)": 63.56, "ZBL": 89.6, "Kr–C": 42.61, "Molière": 50.01}, {"distance_Å": 1.5, "r²SCAN": 41.7, "LDA": 39.33, "PBE0": 42.03, "ωB97M-V": 42.43, "Hartree–Fock": 45.8, "MP2": 41.03, "CCSD(T)": 42.38, "ZBL": 62.41, "Kr–C": 26.63, "Molière": 30.29}, {"distance_Å": 1.6, "r²SCAN": 27.53, "LDA": 25.18, "PBE0": 27.72, "ωB97M-V": 28.0, "Hartree–Fock": 31.5, "MP2": 26.69, "CCSD(T)": 27.87, "ZBL": 44.09, "Kr–C": 16.72, "Molière": 18.43}, {"distance_Å": 1.8, "r²SCAN": 11.23, "LDA": 9.117, "PBE0": 11.28, "ωB97M-V": 11.47, "Hartree–Fock": 14.89, "MP2": 10.16, "CCSD(T)": 11.23, "ZBL": 22.8, "Kr–C": 6.666, "Molière": 6.902}, {"distance_Å": 2.0, "r²SCAN": 3.561, "LDA": 1.732, "PBE0": 3.576, "ωB97M-V": 3.812, "Hartree–Fock": 6.818, "MP2": 2.502, "CCSD(T)": 3.414, "ZBL": 12.24, "Kr–C": 2.692, "Molière": 2.617}, {"distance_Å": 2.2, "r²SCAN": 0.018, "LDA": -1.565, "PBE0": 0.055, "ωB97M-V": 0.365, "Hartree–Fock": 2.723, "MP2": -0.963, "CCSD(T)": -0.176, "ZBL": 6.748, "Kr–C": 1.098, "Molière": 1.002}, {"distance_Å": 2.4, "r²SCAN": -1.412, "LDA": -2.833, "PBE0": -1.355, "ωB97M-V": -0.964, "Hartree–Fock": 0.347, "MP2": -2.357, "CCSD(T)": -1.66, "ZBL": 3.796, "Kr–C": 0.452, "Molière": 0.387}], "closest_approach": {"about": "The turning point of a head-on collision with that energy in the centre-of-mass frame, by interpolating each method's energies.", "values": [{"energy_eV": 1, "distance_Å": {"r²SCAN": 2.125, "LDA": 2.032, "PBE0": 2.126, "ωB97M-V": 2.146, "Hartree–Fock": 2.314, "MP2": 2.067, "CCSD(T)": 2.114, "ZBL": 2.882, "Kr–C": 2.221, "Molière": 2.2}, "formulas'_errors_in_%_of_r²SCAN's_distance": {"ZBL": 35.7, "Kr–C": 4.5, "Molière": 3.6}, "of_the_methods_but_Hartree–Fock": {"spread_in_%_of_r²SCAN's_distance": 5.4, "against_ZBL": "all stop the atoms closer together"}}, {"energy_eV": 3, "distance_Å": {"r²SCAN": 2.023, "LDA": 1.952, "PBE0": 2.023, "ωB97M-V": 2.034, "Hartree–Fock": 2.184, "MP2": 1.981, "CCSD(T)": 2.016, "ZBL": 2.483, "Kr–C": 1.976, "Molière": 1.972}, "formulas'_errors_in_%_of_r²SCAN's_distance": {"ZBL": 22.8, "Kr–C": -2.3, "Molière": -2.5}, "of_the_methods_but_Hartree–Fock": {"spread_in_%_of_r²SCAN's_distance": 4.1, "against_ZBL": "all stop the atoms closer together"}}, {"energy_eV": 10, "distance_Å": {"r²SCAN": 1.824, "LDA": 1.784, "PBE0": 1.824, "ωB97M-V": 1.828, "Hartree–Fock": 1.905, "MP2": 1.803, "CCSD(T)": 1.823, "ZBL": 2.067, "Kr–C": 1.711, "Molière": 1.724}, "formulas'_errors_in_%_of_r²SCAN's_distance": {"ZBL": 13.3, "Kr–C": -6.1, "Molière": -5.4}, "of_the_methods_but_Hartree–Fock": {"spread_in_%_of_r²SCAN's_distance": 2.4, "against_ZBL": "all stop the atoms closer together"}}, {"energy_eV": 30, "distance_Å": {"r²SCAN": 1.58, "LDA": 1.561, "PBE0": 1.581, "ωB97M-V": 1.584, "Hartree–Fock": 1.613, "MP2": 1.573, "CCSD(T)": 1.583, "ZBL": 1.715, "Kr–C": 1.475, "Molière": 1.502}, "formulas'_errors_in_%_of_r²SCAN's_distance": {"ZBL": 8.6, "Kr–C": -6.7, "Molière": -4.9}, "of_the_methods_but_Hartree–Fock": {"spread_in_%_of_r²SCAN's_distance": 1.4, "against_ZBL": "all stop the atoms closer together"}}, {"energy_eV": 100, "distance_Å": {"r²SCAN": 1.285, "LDA": 1.278, "PBE0": 1.286, "ωB97M-V": 1.287, "Hartree–Fock": 1.295, "MP2": 1.283, "CCSD(T)": 1.287, "ZBL": 1.37, "Kr–C": 1.222, "Molière": 1.263}, "formulas'_errors_in_%_of_r²SCAN's_distance": {"ZBL": 6.6, "Kr–C": -4.9, "Molière": -1.7}, "of_the_methods_but_Hartree–Fock": {"spread_in_%_of_r²SCAN's_distance": 0.7, "against_ZBL": "all stop the atoms closer together"}}, {"energy_eV": 300, "distance_Å": {"r²SCAN": 1.025, "LDA": 1.022, "PBE0": 1.025, "ωB97M-V": 1.026, "Hartree–Fock": 1.029, "MP2": 1.024, "CCSD(T)": 1.026, "ZBL": 1.095, "Kr–C": 1.0, "Molière": 1.052}, "formulas'_errors_in_%_of_r²SCAN's_distance": {"ZBL": 6.8, "Kr–C": -2.5, "Molière": 2.6}, "of_the_methods_but_Hartree–Fock": {"spread_in_%_of_r²SCAN's_distance": 0.4, "against_ZBL": "all stop the atoms closer together"}}, {"energy_eV": 1000, "distance_Å": {"r²SCAN": 0.78, "LDA": 0.778, "PBE0": 0.779, "ωB97M-V": 0.78, "Hartree–Fock": 0.78, "ZBL": 0.833, "Kr–C": 0.772, "Molière": 0.828}, "formulas'_errors_in_%_of_r²SCAN's_distance": {"ZBL": 6.9, "Kr–C": -1.0, "Molière": 6.3}, "of_the_methods_but_Hartree–Fock": {"spread_in_%_of_r²SCAN's_distance": 0.2, "against_ZBL": "all stop the atoms closer together"}}, {"energy_eV": 3000, "distance_Å": {"r²SCAN": 0.589, "LDA": 0.588, "PBE0": 0.588, "ωB97M-V": 0.589, "Hartree–Fock": 0.589, "ZBL": 0.626, "Kr–C": 0.584, "Molière": 0.636}, "formulas'_errors_in_%_of_r²SCAN's_distance": {"ZBL": 6.4, "Kr–C": -0.7, "Molière": 8.0}, "of_the_methods_but_Hartree–Fock": {"spread_in_%_of_r²SCAN's_distance": 0.1, "against_ZBL": "all stop the atoms closer together"}}]}, "momentum_transfer_cross_section": {"about": "The classical scattering integral of 1 − cos θ over the impact area, at that energy in the centre-of-mass frame, by our own quadrature. A calculated curve counts only where it's positive, so the pair's attraction is left out. The nuclear stopping is the energy that the moving atom loses to one at rest, integrated over the impact area, and so is that area times half its loss in a head-on collision. It's for the elements' mean masses, and leaves out electronic stopping.", "values": [{"energy_eV": 100, "area_Å²": {"r²SCAN": 5.94, "LDA": 5.87, "PBE0": 5.95, "ωB97M-V": 5.97, "Hartree–Fock": 6.06, "MP2": 5.93, "CCSD(T)": 5.97, "ZBL": 6.73, "Kr–C": 5.23, "Molière": 5.54}, "formulas'_errors_in_%_of_r²SCAN's_area": {"ZBL": 13.2, "Kr–C": -11.9, "Molière": -6.8}, "nuclear_stopping": {"Hf on Pb": {"energy_in_the_laboratory_eV": 186, "eV_Å²": {"r²SCAN": 550.0, "ZBL": 623.0}}, "Pb on Hf": {"energy_in_the_laboratory_eV": 216, "eV_Å²": {"r²SCAN": 638.0, "ZBL": 723.0}}}}, {"energy_eV": 300, "area_Å²": {"r²SCAN": 3.86, "LDA": 3.84, "PBE0": 3.86, "ωB97M-V": 3.87, "Hartree–Fock": 3.88, "MP2": 3.85, "CCSD(T)": 3.87, "ZBL": 4.36, "Kr–C": 3.58, "Molière": 3.91}, "formulas'_errors_in_%_of_r²SCAN's_area": {"ZBL": 13.0, "Kr–C": -7.1, "Molière": 1.4}, "nuclear_stopping": {"Hf on Pb": {"energy_in_the_laboratory_eV": 558, "eV_Å²": {"r²SCAN": 1070.0, "ZBL": 1210.0}}, "Pb on Hf": {"energy_in_the_laboratory_eV": 648, "eV_Å²": {"r²SCAN": 1240.0, "ZBL": 1400.0}}}}, {"energy_eV": 1000, "area_Å²": {"r²SCAN": 2.26, "LDA": 2.26, "PBE0": 2.26, "ωB97M-V": 2.26, "Hartree–Fock": 2.27, "ZBL": 2.58, "Kr–C": 2.2, "Molière": 2.5}, "formulas'_errors_in_%_of_r²SCAN's_area": {"ZBL": 14.1, "Kr–C": -2.7, "Molière": 10.6}, "nuclear_stopping": {"Hf on Pb": {"energy_in_the_laboratory_eV": 1861, "eV_Å²": {"r²SCAN": 2090.0, "ZBL": 2390.0}}, "Pb on Hf": {"energy_in_the_laboratory_eV": 2161, "eV_Å²": {"r²SCAN": 2430.0, "ZBL": 2770.0}}}}, {"energy_eV": 3000, "area_Å²": {"r²SCAN": 1.32, "LDA": 1.32, "PBE0": 1.32, "ωB97M-V": 1.32, "Hartree–Fock": 1.32, "ZBL": 1.5, "Kr–C": 1.3, "Molière": 1.53}, "formulas'_errors_in_%_of_r²SCAN's_area": {"ZBL": 13.8, "Kr–C": -1.3, "Molière": 15.9}, "nuclear_stopping": {"Hf on Pb": {"energy_in_the_laboratory_eV": 5584, "eV_Å²": {"r²SCAN": 3670.0, "ZBL": 4180.0}}, "Pb on Hf": {"energy_in_the_laboratory_eV": 6483, "eV_Å²": {"r²SCAN": 4260.0, "ZBL": 4850.0}}}}]}, "electronic_states": {"about": "In r²SCAN. The screening is the energy as a share of the bare nuclei's repulsion. The spin is the excess of electrons with one spin over those with the other, or 2S. Where S² is well over S(S + 1), the determinant mixes several spin states, and its spin needn't be the true ground state's. Other methods' spins are given where their lowest configuration's differs. A dipole is positive if the second atom's end is. The next configuration's energy is over the lowest's, and is given only where one that was run lies within 1 eV. It has to differ in its numbers of σ, π, δ or φ electrons, or of doubly filled orbitals.", "values": [{"distance_Å": 0.45, "screening": 0.0413, "electrons": "50 σ, 64 π, 32 δ, 8 φ", "spin": 0, "S²": 0.0, "highest_filled_level_eV": -4.35, "dipole_D": -2.51, "starts_tried": 14}, {"distance_Å": 0.5, "screening": 0.0321, "electrons": "51 σ, 64 π, 31 δ, 8 φ", "spin": 2, "S²": 2.01, "highest_filled_level_eV": -3.08, "dipole_D": -2.36, "next_configuration_eV": 0.18, "starts_tried": 19}, {"distance_Å": 0.6, "screening": 0.0197, "electrons": "52 σ, 64 π, 30 δ, 8 φ", "spin": 2, "S²": 2.06, "highest_filled_level_eV": -4.2, "dipole_D": -5.45, "next_configuration_eV": 0.07, "starts_tried": 19}, {"distance_Å": 0.7, "screening": 0.0127, "electrons": "52 σ, 64 π, 30 δ, 8 φ", "spin": 2, "S²": 2.02, "highest_filled_level_eV": -5.07, "dipole_D": -6.29, "next_configuration_eV": 0.54, "starts_tried": 18}, {"distance_Å": 0.8, "screening": 0.00844, "electrons": "52 σ, 64 π, 30 δ, 8 φ", "spin": 2, "S²": 2.01, "highest_filled_level_eV": -4.95, "dipole_D": -5.58, "next_configuration_eV": 0.56, "starts_tried": 21}, {"distance_Å": 0.9, "screening": 0.00571, "electrons": "52 σ, 64 π, 30 δ, 8 φ", "spin": 2, "S²": 2.01, "highest_filled_level_eV": -4.81, "dipole_D": -5.55, "next_configuration_eV": 0.63, "starts_tried": 20}, {"distance_Å": 1.0, "screening": 0.00396, "electrons": "52 σ, 64 π, 30 δ, 8 φ", "spin": 2, "S²": 2.01, "highest_filled_level_eV": -4.66, "dipole_D": -5.83, "next_configuration_eV": 0.61, "starts_tried": 17}, {"distance_Å": 1.1, "screening": 0.00279, "electrons": "52 σ, 64 π, 30 δ, 8 φ", "spin": 2, "S²": 2.01, "highest_filled_level_eV": -4.49, "dipole_D": -6.17, "spin_in_other_methods": {"Hartree–Fock": 4}, "next_configuration_eV": 0.23, "starts_tried": 19}, {"distance_Å": 1.2, "screening": 0.002, "electrons": "53 σ, 63 π, 30 δ, 8 φ", "spin": 4, "S²": 6.01, "highest_filled_level_eV": -4.83, "dipole_D": -1.7, "spin_in_other_methods": {"LDA": 2, "PBE0": 2, "ωB97M-V": 2, "MP2": 2, "CCSD(T)": 2}, "next_configuration_eV": 0.12, "starts_tried": 52}, {"distance_Å": 1.3, "screening": 0.00144, "electrons": "53 σ, 64 π, 29 δ, 8 φ", "spin": 2, "S²": 2.01, "highest_filled_level_eV": -5.07, "dipole_D": -3.81, "spin_in_other_methods": {"Hartree–Fock": 4}, "next_configuration_eV": 0.01, "starts_tried": 54}, {"distance_Å": 1.4, "screening": 0.00103, "electrons": "53 σ, 64 π, 29 δ, 8 φ", "spin": 2, "S²": 2.01, "highest_filled_level_eV": -4.87, "dipole_D": -3.79, "next_configuration_eV": 0.21, "starts_tried": 54}, {"distance_Å": 1.5, "screening": 0.000736, "electrons": "53 σ, 64 π, 29 δ, 8 φ", "spin": 2, "S²": 2.02, "highest_filled_level_eV": -4.72, "dipole_D": -3.56, "spin_in_other_methods": {"LDA": 0, "PBE0": 0, "ωB97M-V": 0, "MP2": 0, "CCSD(T)": 0}, "next_configuration_eV": 0.07, "starts_tried": 47}, {"distance_Å": 1.6, "screening": 0.000518, "electrons": "54 σ, 64 π, 28 δ, 8 φ", "spin": 0, "S²": 0.74, "highest_filled_level_eV": -4.93, "dipole_D": -2.6, "spin_in_other_methods": {"Hartree–Fock": 2}, "next_configuration_eV": 0.11, "starts_tried": 47}, {"distance_Å": 1.8, "screening": 0.000238, "electrons": "54 σ, 64 π, 28 δ, 8 φ", "spin": 0, "S²": 0.38, "highest_filled_level_eV": -4.85, "dipole_D": -1.6, "next_configuration_eV": 0.47, "starts_tried": 38}, {"distance_Å": 2.0, "screening": 8.38e-05, "electrons": "54 σ, 64 π, 28 δ, 8 φ", "spin": 0, "S²": 0.0, "highest_filled_level_eV": -4.89, "dipole_D": -1.4, "next_configuration_eV": 0.77, "starts_tried": 38}, {"distance_Å": 2.2, "screening": 4.67e-07, "electrons": "54 σ, 64 π, 28 δ, 8 φ", "spin": 0, "S²": 0.0, "highest_filled_level_eV": -4.68, "dipole_D": -1.92, "spin_in_other_methods": {"Hartree–Fock": 4}, "next_configuration_eV": 0.38, "starts_tried": 38}, {"distance_Å": 2.4, "screening": -3.99e-05, "electrons": "54 σ, 64 π, 28 δ, 8 φ", "spin": 0, "S²": 0.0, "highest_filled_level_eV": -4.35, "dipole_D": -2.36, "spin_in_other_methods": {"Hartree–Fock": 4}, "next_configuration_eV": 0.06, "starts_tried": 44}]}, "convergence_with_the_basis": [{"distance_Å": 0.6, "r²SCAN_eV": {"double_zeta": 2826.9, "triple_zeta": 2792.2, "quadruple_zeta": 2785.1}, "triple_over_quadruple_in_%": 0.3}, {"distance_Å": 1.0, "r²SCAN_eV": {"double_zeta": 345.5, "triple_zeta": 336.3, "quadruple_zeta": 333.5}, "triple_over_quadruple_in_%": 0.8}, {"distance_Å": 1.6, "r²SCAN_eV": {"double_zeta": 28.0, "triple_zeta": 27.53, "quadruple_zeta": 27.23}, "triple_over_quadruple_in_%": 1.1}, {"distance_Å": 2.0, "r²SCAN_eV": {"double_zeta": 3.601, "triple_zeta": 3.561, "quadruple_zeta": 3.512}, "triple_over_quadruple_in_%": 1.4}], "against_VASP": {"about": "How close VASP's PAW files can come. These are other runs than those above: r²SCAN without spin and with Fermi smearing of 0.3 eV, for the pair and its atoms, so that both codes treat spin and occupations alike. The values are free energies. VASP had its PBE-made files, a cubic box of 11 Å and the stated cutoff. Its error is against PySCF with all electrons, and includes those of its frozen cores, its overlapping spheres, its cutoff and its box, and that of PySCF's basis. The box's reached 3.5% in tests with Cs, at 3 eV. VASP's error is given as a percentage only where the all-electron repulsion is over 3 eV. A null is a run that didn't converge or finish, as VASP's may not where its spheres overlap far.", "values": [{"distance_Å": 1.2, "all_electrons_eV": 141.5, "VASP_eV": {"Hf and Pb at 400 eV": 34.53, "Hf_pv and Pb_d at 400 eV": 102.2, "Hf_sv_GW and Pb_sv_GW at 900 eV": 150.7}, "error_in_%": {"Hf and Pb at 400 eV": -75.6, "Hf_pv and Pb_d at 400 eV": -27.7, "Hf_sv_GW and Pb_sv_GW at 900 eV": 6.5}}, {"distance_Å": 1.3, "all_electrons_eV": 93.98, "VASP_eV": {"Hf and Pb at 400 eV": 28.11, "Hf_pv and Pb_d at 400 eV": 71.51, "Hf_sv_GW and Pb_sv_GW at 900 eV": 99.7}, "error_in_%": {"Hf and Pb at 400 eV": -70.1, "Hf_pv and Pb_d at 400 eV": -23.9, "Hf_sv_GW and Pb_sv_GW at 900 eV": 6.1}}, {"distance_Å": 1.4, "all_electrons_eV": 62.64, "VASP_eV": {"Hf and Pb at 400 eV": 22.49, "Hf_pv and Pb_d at 400 eV": 50.15, "Hf_sv_GW and Pb_sv_GW at 900 eV": 65.9}, "error_in_%": {"Hf and Pb at 400 eV": -64.1, "Hf_pv and Pb_d at 400 eV": -19.9, "Hf_sv_GW and Pb_sv_GW at 900 eV": 5.2}}, {"distance_Å": 1.5, "all_electrons_eV": 41.6, "VASP_eV": {"Hf and Pb at 400 eV": 17.55, "Hf_pv and Pb_d at 400 eV": 35.04, "Hf_sv_GW and Pb_sv_GW at 900 eV": 43.38}, "error_in_%": {"Hf and Pb at 400 eV": -57.8, "Hf_pv and Pb_d at 400 eV": -15.8, "Hf_sv_GW and Pb_sv_GW at 900 eV": 4.3}}, {"distance_Å": 1.6, "all_electrons_eV": 27.33, "VASP_eV": {"Hf and Pb at 400 eV": 13.25, "Hf_pv and Pb_d at 400 eV": 24.12, "Hf_sv_GW and Pb_sv_GW at 900 eV": 28.28}, "error_in_%": {"Hf and Pb at 400 eV": -51.5, "Hf_pv and Pb_d at 400 eV": -11.7, "Hf_sv_GW and Pb_sv_GW at 900 eV": 3.4}}, {"distance_Å": 1.8, "all_electrons_eV": 10.96, "VASP_eV": {"Hf and Pb at 400 eV": 6.423, "Hf_pv and Pb_d at 400 eV": 10.31, "Hf_sv_GW and Pb_sv_GW at 900 eV": 11.18}, "error_in_%": {"Hf and Pb at 400 eV": -41.4, "Hf_pv and Pb_d at 400 eV": -6.0, "Hf_sv_GW and Pb_sv_GW at 900 eV": 2.0}}, {"distance_Å": 2.0, "all_electrons_eV": 3.246, "VASP_eV": {"Hf and Pb at 400 eV": 1.808, "Hf_pv and Pb_d at 400 eV": 3.105, "Hf_sv_GW and Pb_sv_GW at 900 eV": 3.257}, "error_in_%": {"Hf and Pb at 400 eV": -44.3, "Hf_pv and Pb_d at 400 eV": -4.3, "Hf_sv_GW and Pb_sv_GW at 900 eV": 0.4}}, {"distance_Å": 2.2, "all_electrons_eV": -0.358, "VASP_eV": {"Hf and Pb at 400 eV": -0.818, "Hf_pv and Pb_d at 400 eV": -0.397, "Hf_sv_GW and Pb_sv_GW at 900 eV": -0.373}}, {"distance_Å": 2.4, "all_electrons_eV": -1.907, "VASP_eV": {"Hf and Pb at 400 eV": -2.037, "Hf_pv and Pb_d at 400 eV": -1.907, "Hf_sv_GW and Pb_sv_GW at 900 eV": -1.908}}]}, "run_times": ["a free atom's levels in PySCF, in r²SCAN and then Hartree–Fock, to choose its frozen core, 2 runs (1 atoms): 9 to 20 s each on 16 vCPUs (AMD EPYC).", "all-electron runs of a free atom in PySCF: a search of its configurations in r²SCAN, and then LDA, PBE0, ωB97M-V, Hartree–Fock, MP2 and CCSD(T), 2 runs (1 atoms): 84 to 657 s each on 16 vCPUs (AMD EPYC).", "all-electron runs of the pair at each distance in PySCF: a search of its configurations in r²SCAN, and then LDA, PBE0, ωB97M-V, Hartree–Fock, MP2 and CCSD(T) (2 atoms): 29,825 s on 32 vCPUs (Intel Xeon).", "a search of the pair's configurations, in all-electron Hartree–Fock in PySCF (2 atoms): 13,645 s on 32 vCPUs (Intel Xeon).", "all-electron runs of a free atom in PySCF, from each high-spin filling of its s and d orbitals: r²SCAN, LDA, PBE0, ωB97M-V, Hartree–Fock, MP2 and CCSD(T) (1 atoms): 282 s on 16 vCPUs (AMD EPYC).", "all-electron r²SCAN single points without spin in PySCF, of the pair and its atoms (2 atoms): 760 s on 16 vCPUs (Intel Xeon)."]}